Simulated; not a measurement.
{"formula": "Pd14CuGe", "space_group": "Amm2", "property": "magnetic ground state among collinear orders", "method": {"name": "r²SCAN", "program": "dft", "known_error": "On metals with no moment on V to Ni or in an f shell in our tests, it told rightly whether a magnet has a net moment or is an antiferromagnet in 4 of 7, gave moments to 7 of 18 that have no magnetic order, and made weak magnets' moments several times too large. Its competing phases and elements may have used any of our builds. Put on one zero, their energies agreed within 0.13 meV per atom in nine of ten, but about one magnetic run in fifty ended in another state."}, "notes": ["The moments are spins alone, and a site's is that within a sphere whose radius is about 0.4 of its atom's shortest bond.", "A label such as Pd1 counts that element's sites, in the structure's order."], "caution": "Some of these results are doubtful; see the notes after them.", "values": {"magnetic_order": "ferromagnetic", "kind_of_order_is_decided_in_this_method": false, "net_moment_μB_per_formula_unit": 2.66, "magnetisation_T": 0.13, "site_moments_μB": {"Pd1": 0.31, "Pd2": 0.26, "Pd3": 0.22, "Pd4": 0.24, "Pd5": 0.31, "Pd6": 0.1, "Pd7": 0.12}, "spin_polarisation_at_fermi_level_percent": -39, "list_of_orders": [{"order": "parallel spins", "energy_meV_per_magnetic_atom": 0}, {"order": "spins opposed in all of the Pd4–Pd4 pairs at 4.50 Å (0.2 μB on only half of the Pd)", "energy_meV_per_magnetic_atom": 1.4}, {"order": "no moments", "energy_meV_per_magnetic_atom": 4.2}]}, "structure": {"cell": {"a": 8.967, "b": 5.597, "c": 9.394}, "sites": [["Pd", "2a", 0, 0, 0], ["Pd", "2a", 0, 0, 0.4978], ["Pd", "4c", 0.2468, 0, 0.6728], ["Pd", "4c", 0.249, 0, 0.1766], ["Pd", "4d", 0, 0.2499, 0.7517], ["Pd", "4e", 0.5, 0.2485, 0.6186], ["Pd", "8f", 0.2658, 0.2466, 0.923], ["Cu", "2b", 0.5, 0, 0.3595], ["Ge", "2b", 0.5, 0, 0.8562]], "relaxed_in": "r²SCAN", "starting_structure": "a calculated one from the Alexandria database"}, "ground_state": {"method": "r²SCAN", "program": "dft", "energy_above_hull_meV_per_atom": 41}, "notes_on_the_results": {"notes": ["By their coarse meshes of k-points, the list's energies can be several meV off.", "The polarisation is averaged over about 0.1 eV, and is negative since it favours the minority spin.", "The magnetic order is undecided, since the lowest states are too close to rank with confidence. One of them has no moments, and the values are for another. DFT often gives a metal weak moments that the real one lacks, so this one's may not be real.", "This is the lowest state found from 51 collinear starts. The list's distances and energies, per magnetic atom, are from rougher runs with fewer k-points, on the structure relaxed from parallel spins. The atoms that count as magnetic here are 4/7 of the Pd."]}}